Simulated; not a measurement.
{"formula": "Sr5Cu2In", "space_group": "I4/mcm", "property": "plasma frequency and Fermi velocity", "method": {"name": "r²SCAN", "program": "The DFT code and BoltzTraP2 26.3.1", "known_error": "In our tests on 28 metals, its plasma frequencies missed the measured ones by 13% in the median and were mostly too high, most of all in the magnets Fe and FeSn, at 1.7 and 2.6 times the measured."}, "notes": ["BoltzTraP2 interpolated the bands from 301 irreducible k-points. The sums over the Fermi surface are at 300 K, without spin–orbit coupling. The plasma frequency is Drude's, unscreened. All electrons are taken to have one mean free path λ, which isn't calculated. Correlations that make electrons heavier are left out."], "structure": {"cell": {"a": 8.426, "c": 15.752}, "sites": [["Sr", "4c", 0, 0, 0], ["Sr", "16l", 0.1734, 0.6734, 0.1401], ["Cu", "8h", 0.3974, 0.8974, 0], ["In", "4a", 0, 0, 0.25]], "relaxed_in": "r²SCAN", "starting_structure": "a calculated one from the Alexandria database"}, "values": {"plasma_frequency_eV": 2.02, "rms_fermi_velocity_1e5_m_per_s": 3.03, "resistivity_times_mean_free_path_1e-16_ohm_m2": 39.1, "lowest_plasma_frequency_eV": 2.01, "highest_plasma_frequency_eV": 2.04, "resistivity_times_mean_free_path_along_best_axis_1e-16_ohm_m2": 38.9, "resistivity_times_mean_free_path_along_worst_axis_1e-16_ohm_m2": 39.3}, "ground_state": {"method": "r²SCAN", "program": "dft", "energy_above_hull_meV_per_atom": 34, "magnetic_order": "none"}, "notes_on_the_results": {"notes": ["The plasma frequency is 2.01 eV in the ab plane and 2.04 along c, with a root mean square of 2.02. On their own k-mesh, these sums have 0.60 states per eV and atom at the Fermi level.", "The resistivity times λ is 38.9 × 10⁻¹⁶ Ω m² in the ab plane and 39.3 along c, with a harmonic mean of 39.1."]}, "run_times": {"this_property": ["r²SCAN single point with band energies, 7 runs (16 atoms, 75 k-points): from 21 s (bands at 50 k-points) to 91 s (bands at 320 k-points) on 16 vCPUs, summing to 5.8 min.", "BoltzTraP2, band interpolation and Boltzmann transport, 4 runs (16 atoms): from 2 s (12 bands, 105 irreducible k-points) to 3 s (12 bands, 301 irreducible k-points) on 4 vCPUs (AMD EPYC), summing to 11 s.", "Together these used 94 vCPU-minutes."]}}